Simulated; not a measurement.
{"formula": "Sr6Au5Sn", "space_group": "Immm", "property": "optical response and colour of a metal", "method": {"name": "r²SCAN", "program": "dft", "known_error": "In our tests on 21 metals, its reflectance near 633 nm missed the measured one by 4 percentage points in the median, but by 19 to 28 in copper, TiN and AuAl₂, and in an earlier test by 38 in VN."}, "notes": ["The spectrum is that of independent particles, without local fields or spin–orbit coupling. The free electrons' damping isn't calculated, but taken as 0.1 eV. The transitions between bands are smeared by 0.1 eV, and their lifetimes, which would smooth peaks and dips, are left out.", "A reflectance is a flat surface's at normal incidence, and the colour is that of its mirror reflection in daylight. They and ε are means over polarisations. The film is free-standing and has that mean ε, and the sunlight is AM1.5G. The sphere is far smaller than the wavelength, and a value for a range is a mean over photon energy. The dip is the lowest clear local minimum from 390 to 750 nm, and its place is only rough.", "r²SCAN puts the filled d bands of Au too high, so any transitions from them begin too low, in a true metal by some tenths of an eV.", "The lowest plasmon is taken as the first energy at which ε₁ rises through zero with an ε₂ under 2, or under 5 if that zero is sharp. The strongest peak of energy loss can lie far higher. Over 8 eV ε₁ often grazes zero, so the plasmon can be many eV wide, and another zero could have counted. Its energy hasn't been tested against measurement."], "values": {"unscreened_plasma_energy_of_free_electrons_eV": 3.66, "least_unscreened_plasma_energy_over_polarisations_eV": 3.29, "polarisation_of_plasmon_and_onset": "along a", "lowest_plasmon_eV": 9.8, "interband_onset_eV": null, "reflectance_percent": {"450 nm": 24, "550 nm": 53, "633 nm": 66, "650 nm": 67}, "permittivity_at_633_nm": {"ε1": -7.1, "ε2": 6.1}, "dip_in_reflectance": {"wavelength_nm": 450, "reflectance_percent": 24}, "interband_ε2": {"0.5 eV": 45, "0.75 eV": 36, "1 eV": 37, "1.25 eV": 20, "1.5 eV": 13, "2 eV": 5.6, "3 eV": 5.7, "5 eV": 4.0}, "plasmonic_quality_−ε1/ε2_at_633_nm": 1.2, "colour_CIELAB": {"L*": 78, "a*": 4, "b*": 33, "C*": 33}, "sunlight_absorbed_by_an_opaque_piece_percent": 39, "daylight_through_a_10_nm_film_percent": 60, "width_of_hyperbolic_range_eV": 0.0, "absorption_of_a_small_sphere_in_water_um2_per_um3": {"400 to 700 nm": 37, "700 to 1350 nm": 6.1}, "mean_interband_ε2_from_800_to_2500_nm": 30}, "structure": {"cell": {"a": 5.395, "b": 7.81, "c": 16.316}, "sites": [["Sr", "4g", 0, 0.242, 0], ["Sr", "8l", 0, 0.2524, 0.3314], ["Au", "2b", 0, 0.5, 0.5], ["Au", "4i", 0, 0, 0.1669], ["Au", "4j", 0.5, 0, 0.336], ["Sn", "2c", 0.5, 0.5, 0]], "relaxed_in": "r²SCAN", "starting_structure": "a calculated one from the Alexandria database"}, "ground_state": {"method": "r²SCAN", "program": "dft", "energy_above_hull_meV_per_atom": 67, "magnetic_order": "none"}, "notes_on_the_results": {"notes": ["The free electrons' plasma energy is 3.66 eV (4.0 along a, 3.7 along b and 3.3 along c). The plasmon is given for light polarised along a, where the crystal conducts best. That polarisation's ε₁ first rises through zero at 2.58 eV, but with an ε₂ of 3.1 that is too damped to count as a plasmon. With such a loss a zero counts only if its width is under a fifth of its energy, and this one's width is 0.57 eV. The lowest zero that is sharp, or has little loss, is the plasmon at 9.80 eV.", "Up to 8 eV, the mean ε₂ of the transitions between bands has local peaks of 8.3 at 3.4 eV and 3.8 at 7.2 eV. For light polarised along a, the ε₂ of the transitions between bands is already over 1 at 0.3 eV, the lowest energy that is looked at, so no onset is given. A clear window, in which it stays under 1 just above the plasmon, is looked for only where the plasmon lies under 5 eV.", "At 633 nm, depending on the polarisation, it reflects 69% along a, 66% along b and 63% along c, a contrast of 6 points.", "Between 0.5 and 5 eV, a small sphere of it in water absorbs with its most prominent peak at 2.34 eV, where its cross-section for each volume is 60 μm² per μm³ and ε is −2.7 + 3.4i for the polarisation that absorbs most. By 5 eV that cross-section has risen further, to 74. The sphere's plasmon needs ε₁ near −3.5 and a small ε₂.", "From 5.36 eV to 5.87 eV, ε₁ is negative for one polarisation and positive for another, and that is the widest of several such stretches. But to count as hyperbolic it has to be larger in size than ε₂ in both, and no such range is 0.05 eV wide. Within that stretch it comes nearest at 5.77 eV, where ε is 0.34 + 4.3i along a, −0.09 + 4.5i along b and −0.28 + 3.7i along c."]}, "run_times": {"this_property": ["r²SCAN single point with independent-particle optics (12 atoms, 200 k-points, 100-point k-mesh for the optics, 210 bands, k·p interpolation between the k-points): 2.3 min on 4 vCPUs (AMD EPYC)."]}}